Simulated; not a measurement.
{"formula": "Mg2GeO4", "space_group": "Pnma", "property": "point defect", "of": {"defect": "F on O's site", "site": ["O", "8d", 0.1647, 0.521, 0.2661]}, "method": {"name": "r²SCAN supercell at one k-point, searched from several starting structures in PBEsol, corrected for its size, and set against HSE06's band edges", "program": "VASP 6.6.1, with our DFT code for the band edges and the permittivity, and pydefect 0.10.1 for the correction", "known_error": "Twenty donors' levels were 0.15 eV from measured ones on average, but the seven deeper than 0.1 eV were 0.4 off and the worst 1.4; formation energies were 0.5 eV off for Schottky and Frenkel pairs, nearly all in halides, and a like calculation of neutral oxygen vacancies was 0.8 eV off."}, "notes": ["Charges from +1 to −1 were calculated, in a supercell of 112 atoms whose images lie 11.5 Å apart. There, at one mean-value k-point, away from Γ, VASP relaxed twelve defect structures with PBEsol, and then, with r²SCAN, the best at each charge that the defect held. A relaxation stops, often at its first step in the second functional, once it is predicted to gain under 4 meV more in the first or 8 meV in the second, and that gain is counted. One that runs out of steps may have up to 50 meV left. The size correction (after Kumagai and Oba) uses a static permittivity of 7.4 to 7.7 by axis. Of three sites it is on the one that is lowest at a charge of +1, by 0.06 and 0.69 eV in PBEsol. Its other charges were started only there, and on another site its levels may differ.", "The remaining notes are on the crystal's structure and ground state.", "A real form can lie above another if it is made at high pressure or temperature. DFT can also misrank two forms, as r²SCAN puts rutile above anatase, and hcp Co above bcc.", "The gap in r²SCAN is typically 20 to 30% too narrow, by our tests."], "caution": "Some of these results are doubtful; see the notes after them.", "values": {"host_band_gap_eV": 5.47, "stable_charges": [1, -1], "further_charges_may_be_stable": true, "transition_levels": [{"charges": "+1/-1", "above_valence_band_eV": 4.22, "below_conduction_band_eV": 1.25}], "formation_energy_with_fermi_level_at_valence_band_top_eV": {"+1": -2.24, "0": 2.02, "-1": 6.21}, "formation_energy_with_fermi_level_in_mid_gap_eV": 0.5, "growth_for_these_energies": {"favours_the_defect": "most", "chemical_potentials_from_elements_at_0_K_eV": {"F": -4.12, "O": -2.83}, "in_equilibrium_with": ["elemental Ge", "solid MgF₂ from the Materials Project"]}, "capture_of_a_carrier": {"charge_before": -1, "captures": "hole", "zero_phonon_line_eV": 4.2, "relaxation_energy_eV": 1.45, "mean_phonon_energy_meV": 60, "huang_rhys_factor": 24.3, "classical_barrier_to_nonradiative_capture_eV": 1.31, "emission_peak_if_radiative_eV": 2.75, "emission_width_at_300_K_eV": 0.76}}, "structure": {"cell": {"a": 10.292, "b": 6.023, "c": 4.913}, "sites": [["Mg", "4a", 0, 0, 0], ["Mg", "4c", 0.2243, 0.25, 0.4928], ["Ge", "4c", 0.4053, 0.25, 0.9356], ["O", "4c", 0.06, 0.25, 0.7292], ["O", "4c", 0.4082, 0.25, 0.2883], ["O", "8d", 0.1647, 0.521, 0.2661]], "relaxed_in": "r²SCAN", "starting_structure": "a calculated one from the Materials Project"}, "ground_state": {"method": "r²SCAN", "program": "our DFT code", "energy_above_hull_meV_per_atom": 18, "magnetic_order": "none"}, "notes_on_the_results": {"notes": ["Aligned by the mean electrostatic potential, HSE06's valence-band top lies 0.85 eV below r²SCAN's, and its conduction-band bottom 0.27 eV above r²SCAN's, whose gap is 4.35 eV with the supercell's settings. Unless it is said below, a deep level stays put while those edges move, so its depth changes by that edge's shift.", "The level (+1/−1) takes more than one electron at once, but there the charge 0 lies 0.03 eV higher, so near that a negative U isn't shown.", "At a charge of +1, it has 1 Ge at 1.90 Å and 3 Mg at 2.20 to 2.45 Å, where O had 1 Ge at 1.76 Å and 3 Mg at 2.07 to 2.24 Å. At a charge of −1, it has 2 Mg at 1.98 to 2.02 Å, where O had 1 Ge at 1.76 Å and 3 Mg at 2.07 to 2.24 Å (of which 1 Mg is now 2.74 Å away and 1 Ge is now 2.71 Å away), and lies 1.1 Å off the site.", "At a charge of −1 the defect can capture a hole from the valence-band top, which frees 4.20 eV. The atoms then move, by 3.2 amu^½ Å in mass-weighted distance, and give 1.45 eV to phonons, so the emission peaks at 2.75 eV. Of that relaxation, 0.36 eV is the correction for the cell's size, mostly for the ions' polarisation beyond it. The motion and its forces are only those within the cell. By the forces that set off that motion, the phonons' mean energy is 60 meV, and so the Huang–Rhys factor is 24. That makes the band 0.69 eV wide at half its height in the cold, and 0.76 eV at 300 K. The two states' parabolas cross 1.3 eV up, which is the classical barrier to capture without light. Any error in HSE06's gap passes into these energies. This capture is at the level (0/−1), 4.20 eV above the valence-band top and 1.28 eV below the conduction-band bottom. That isn't among the levels above, since the state at a charge of 0 misses being stable by 0.03 eV where it comes nearest. In that state, with one unpaired electron and 43% of the atoms' spin on one Ge, it has 3 Mg at 2.04 to 2.46 Å and 1 Ge at 2.36 Å, where O had 1 Ge at 1.76 Å and 3 Mg at 2.07 to 2.24 Å, and lies 0.6 Å off the site. Stiff modes rule the phonons' mean energy, so the Huang–Rhys factor is a lower bound. The hole is taken from its band's edge, though by this method it first traps itself in this crystal, by 0.74 eV, which would lower the zero-phonon line by as much. In our tests in GaN, this method's emission peaks were 0.15 to 0.9 eV too low.", "F₂ and O₂ are taken as no richer than at 1000 K and 1 bar, and all else is at 0 K. With the Fermi level less than 2.24 eV above the valence-band top its energy is below zero, so it would form until it had pushed the Fermi level back.", "Only the nearest neighbours are listed, so longer bonds may be left out. HSE06 often makes so wide a gap too narrow, by a few tenths of an eV or, in the widest, by over 2 eV, so levels may lie further from one edge or both than is given, and one just inside the true gap may be missed. The edges' error also passes into the formation energies of charged states, and of those with a shallow or localised carrier.", "The remaining notes are on the crystal's structure and ground state.", "The crystal lies 18 meV per atom above another structure of this formula, a measured one (COD 9010486) in space group Fd-3m."]}, "run_times": {"this_property": ["Our DFT code, r²SCAN single point (28 atoms, 36 k-points): 12 s on 4 vCPUs (AMD EPYC).", "Our DFT code, HSE06 single point (28 atoms, 16 k-points): 42 s on 16 vCPUs (AMD EPYC).", "Our DFT code, r²SCAN single point with band energies (28 atoms, 64 k-points, bands at 4 k-points): 22 s on 4 vCPUs (AMD EPYC).", "Our DFT code, r²SCAN DFPT Γ-point phonons, permittivity and Born charges with their ground state (28 atoms, 36 k-points, further k-points of its own for the field's response): 74 s on 16 vCPUs (AMD EPYC).", "pydefect, finite-size charge corrections, 12 runs: 2 to 3 s each on 4 vCPUs, summing to 28 s.", "Its runs, timed or not, include those on the perfect crystal, and any on an element, but not those behind its hull of competing phases."]}}